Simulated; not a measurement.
{"formula": "MgCoRhGe", "space_group": "F-43m", "property": "orbital make-up of the electronic states", "method": {"name": "r²SCAN, with Löwdin's projections of the states", "program": "our DFT code", "known_error": "In our tests on 61 crystals, our DFT code and VASP agreed within 0.05 eV on a centre and 1 point on a share nine times in ten, but another choice of orbitals often changes a share by 10 to 60% of itself, and typically moves a centre by 0.1 eV, or by 0.3 for an early metal's d and 0.7 for a metal's p."}, "notes": ["Our DFT code projects the states on free atoms' orbitals, made orthogonal by Löwdin's method, and our own script averages over energy, so counts and shares are approximate.", "A shell's centre is the mean energy of the middle 80% of its filled states, over all its element's atoms, and its marks are the means around their 10% and 90% points. Its count includes its share of the bonds, so a formally empty shell has one too.", "Energies are from the Fermi level, and states are counted down to −12 eV, or −17 for Ge 4s and Ge 4p. A shell may have gaps between its marks, so its centre is a mean and needn't be a level. Weight in a distant band can pull a mark far out, and the centre too.", "Densities of states are of both spins, and are converged to about 5%, except beside narrow peaks and in dips. Those at the Fermi level are averaged over about 0.1 eV, so beside a steep edge they take in its tail.", "The rest of the states lies in shells that aren't named, such as most elements' outer s, or in no orbital, as between the atoms. Most metals' empty p shells aren't projected on, so their neighbours' counts and shares take in part of that weight.", "The remaining notes are on the crystal's structure and ground state.", "r²SCAN puts the magnetic metals Cr, Fe and Co too low in energy beside many of their compounds, so one that has been made can seem unstable, most of all where that element is among its competing phases.", "r²SCAN can give a metal moments that are too large, or that the real one lacks, and can choose the wrong order."], "caution": "The crystal's structure or ground state is in some doubt; see the notes after the results.", "values": {"filled_shells": {"Co 3d": {"electrons_per_atom": 8.0, "centre_eV": -1.9, "lower_mark_eV": -3.8, "upper_mark_eV": -0.8}, "Rh 4d": {"electrons_per_atom": 8.7, "centre_eV": -2.92, "lower_mark_eV": -5.1, "upper_mark_eV": -1.2}, "Ge 4s": {"electrons_per_atom": 1.4, "centre_eV": -9.91, "lower_mark_eV": -11.0, "upper_mark_eV": -5.5}, "Ge 4p": {"electrons_per_atom": 3.3, "centre_eV": -4.39, "lower_mark_eV": -6.4, "upper_mark_eV": -1.3}}, "states_at_the_fermi_level_per_eV_per_atom": 0.23, "mean_states_per_eV_per_atom_in_ranges_from_the_fermi_level": {"−1.5 to 0 eV": 0.86, "−0.3 to 0 eV": 0.23, "0 to 0.3 eV": 0.24, "0 to 1.5 eV": 0.44}, "shares_at_the_fermi_level_percent": {"Co 3d": 30, "Rh 4d": 30, "Ge 4p": 22, "Ge 4s": 3, "the rest": 15}, "states_at_the_fermi_level_per_eV_per_atom_of_its_element": {"Co 3d": 0.28, "Rh 4d": 0.27, "Ge 4s": 0.025, "Ge 4p": 0.2}}, "structure": {"cell": {"a": 5.966}, "sites": [["Mg", "4a", 0, 0, 0], ["Co", "4c", 0.25, 0.25, 0.25], ["Rh", "4d", 0.75, 0.75, 0.75], ["Ge", "4b", 0.5, 0.5, 0.5]], "relaxed_in": "r²SCAN", "starting_structure": "a calculated one from the Open Quantum Materials Database"}, "ground_state": {"method": "r²SCAN", "program": "our DFT code", "energy_above_hull_meV_per_atom": 126, "magnetic_order": "antiferromagnetic"}, "notes_on_the_results": {"notes": ["Within 1.5 eV of the Fermi level the density of states, per eV and atom and averaged over about 0.1 eV, is highest (1.49) at −0.95 eV. Within 1.5 eV of the Fermi level it is lowest (0.20) at −0.05 eV.", "The remaining notes are on the crystal's structure and ground state.", "In its magnetic order, a distortion strains the crystal by up to 1.4%, which is averaged out in the structure that is given."]}, "run_times": {"this_property": ["Our DFT code, r²SCAN single point with density of states (16 atoms, 7×7×7 k-mesh, 12×12×12 k-mesh for the density of states, spin-polarised): 2.9 min on 16 vCPUs (AMD EPYC)."]}}